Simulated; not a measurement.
{"formula": "Ba2Pd2Ge", "space_group": "Fdd2", "property": "plasma frequency and Fermi velocity", "method": {"name": "r²SCAN", "program": "The DFT code and BoltzTraP2 26.3.1", "known_error": "In our tests on 28 metals, its plasma frequencies missed the measured ones by 13% in the median and were mostly too high, most of all in the magnets Fe and FeSn, at 1.7 and 2.6 times the measured."}, "notes": ["BoltzTraP2 interpolated the bands from 433 irreducible k-points. The sums over the Fermi surface are at 300 K, without spin–orbit coupling. The plasma frequency is Drude's, unscreened. All electrons are taken to have one mean free path λ, which isn't calculated. Correlations that make electrons heavier are left out."], "caution": "Some of these results are doubtful; see the notes after them.", "structure": {"cell": {"a": 10.745, "b": 15.951, "c": 6.13}, "sites": [["Ba", "16b", 0.0816, 0.2012, 0], ["Pd", "16b", 0.0913, 0.1269, 0.4943], ["Ge", "8a", 0, 0, 0.2768]], "relaxed_in": "r²SCAN", "starting_structure": "a calculated one, made by putting other elements into a structure from the Materials Project or the Crystallography Open Database and relaxing it with the learned potential PET-OMat"}, "values": {"plasma_frequency_eV": 0.64, "rms_fermi_velocity_1e5_m_per_s": 2.62, "resistivity_times_mean_free_path_1e-16_ohm_m2": 371, "lowest_plasma_frequency_eV": 0.46, "highest_plasma_frequency_eV": 0.85, "resistivity_times_mean_free_path_along_best_axis_1e-16_ohm_m2": 258, "resistivity_times_mean_free_path_along_worst_axis_1e-16_ohm_m2": 539}, "ground_state": {"method": "r²SCAN", "program": "dft", "energy_above_hull_meV_per_atom": 19, "magnetic_order": "none"}, "notes_on_the_results": {"notes": ["The plasma frequency is 0.85 eV along b, 0.54 along a and 0.46 along c, with a root mean square of 0.64. On their own k-mesh, these sums have 0.060 states per eV and atom at the Fermi level.", "The resistivity times λ is 258 × 10⁻¹⁶ Ω m² along b, 425 along a and 539 along c, with a harmonic mean of 371.", "In this method it has few carriers, whose number rests on a slight overlap of the bands, so these figures are only rough.", "The remaining notes are on the crystal's structure and ground state.", "The ground state's bands, in r²SCAN, touch or overlap only slightly, and that functional can close a real gap."]}, "run_times": {"this_property": ["r²SCAN single point with band energies, 5 runs (10 atoms, 192 k-points): from 17 s (bands at 70 k-points) to 44 s (bands at 433 k-points) on 16 vCPUs (AMD EPYC), summing to 2.8 min.", "BoltzTraP2, band interpolation and Boltzmann transport, 3 runs (10 atoms, 5 bands): from 3 s (70 irreducible k-points) to 4 s (433 irreducible k-points) on 4 vCPUs (AMD EPYC), summing to 10 s.", "Together these used 45 vCPU-minutes."]}}